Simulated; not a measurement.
{"formula": "Li2ClF", "space_group": "P4/nmm", "property": "band gap", "method": {"name": "HSE06, without phonons or spin–orbit coupling, but for the values that name the coupling", "program": "dft"}, "notes": ["HSE06's band edges were sought on its k-mesh, at points where the ground state's bands lie at or near their edges, and where its own levels pointed to a narrower gap. So a place that symmetry doesn't fix is usually taken from those bands, and is only rough.", "Coordinates of k are in the reciprocal axes of the conventional cell."], "structure": {"origin_choice": 2, "cell": {"a": 3.641, "c": 7.669}, "sites": [["Li", "2a", 0.75, 0.25, 0], ["Li", "2c", 0.25, 0.25, 0.3367], ["Cl", "2c", 0.25, 0.25, 0.6663], ["F", "2c", 0.25, 0.25, 0.0791]], "relaxed_in": "r²SCAN", "starting_structure": "a calculated one from the Alexandria database"}, "values": {"band_gap_eV": 7.99, "gap_type": "indirect", "valence_top_at": "near k = (0.3, 0, 0.42)", "conduction_bottom_at": "Γ", "least_direct_gap_eV": 8.07, "least_direct_gap_at": "Γ", "band_gap_with_spin_orbit_eV": 7.98}, "ground_state": {"method": "r²SCAN", "program": "dft", "energy_above_hull_meV_per_atom": 28, "band_gap_eV": 7.39, "magnetic_order": "none"}, "notes_on_the_results": {"notes": ["The gap with spin–orbit coupling is HSE06's, less the 0.01 eV that the coupling takes from the gap in r²SCAN on this structure."], "on_the_method": {"known_error": "In our tests on 19 halides to which it gave over 6 eV, HSE06 was 2 eV narrower than the measured gap on average."}}, "run_times": {"this_property": ["HSE06 single point with band energies (8 atoms, 75 k-points, bands at 5 k-points): 5 s on 16 vCPUs (Intel Xeon).", "r²SCAN+SOC single point with band energies (8 atoms, 100 k-points, with a search for the band edges over many further k-points): 5 s on 16 vCPUs (Intel Xeon).", "Together these used 2.7 vCPU-minutes.", "Of these, the runs added for a study of the band edges with spin–orbit coupling (methods run: r²SCAN+SOC) used 80 vCPU-seconds.", "A calculation may also rest on runs that weren't added for it."]}}